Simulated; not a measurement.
{"capacitor": "A film of wurtzite Al₀.₈₆Sc₀.₁₄N (0001), 8 cation planes thick, at the polar bulk's lattice, between W-ended WN(0001) electrodes", "model": "It's a periodic stack at 0 K, which starts as one domain with abrupt, coherent interfaces, though the search may move their outermost anions. One slab of the electrode joins the film's top to the next image's bottom, which shorts the capacitor. The cell's area is 60.9 Å², each plane has 7 of the film's cations, and the electrodes are strained onto it. The alloy is one ordered arrangement, with the same composition in every layer, and its rarer cations in zigzag chains of neighbours across the film, so its gap can differ from a random alloy's. Unless a change is named, the film starts stoichiometric, in whole bilayers. Polarisation is counted from the flat, layered form's, so it points to the metal-polar face.", "method": "Plane-wave PAW DFT in VASP 6.6.1 at 520 eV, with 4 irreducible k-points, Gaussian smearing of 0.15 eV and no spin. For each face the learned potential PET-MAD proposed structures, from a basin-hopping search of the registry and the outermost atoms' places, at one orientation of the electrode. Where it found several low ones, they were ranked by three DFT steps each, in a film of 6 cation planes whose middle was held as in the bulk. The whole stack's atoms and its third cell vector were then relaxed in r²SCAN+rVV10, with PET-MAD proposing the steps. Every other method is a single point on that structure. A barrier is the distance from the Fermi level to the film's band edge, extrapolated to its outermost cations along the straight line of the electrostatic potential at its middle's atoms, whose slope is the field. In a polar (001) fluorite that line is fitted with a tail from each face, which falls to 31% a plane, so its field is the one that the middle would have without the faces' distortions. r²SCAN+rVV10's edges are those of a crystal that repeats the film's middle, on a Γ-centred mesh and without spin–orbit coupling. Each other method's edges are those, moved by its difference from r²SCAN+rVV10 in the bulk. r²SCAN+rVV10, PBEsol, LDA and RPBE, whose gaps are too small, are each self-consistent in the whole stack, as is TASK, whose gap is wider. The values with HSE06's edges keep r²SCAN+rVV10's potential and Fermi level in the stack. The polarisation is the Berry phase of the crystal that repeats the middle, and the displacement field adds the electrons' response to the film's field, by PBEsol's optical permittivity. A layer's offset is null where it lacks a fifth or more of the bulk's anions. A contact is a pair within 1.2 times the sum of its covalent radii, and isn't a bond where anions lie between two metals.", "known_errors": "These ideal interfaces miss our marks against measured ones, which are rough, oxidised and full of defects. Our 52 barriers with HSE06's edges are a mean of 0.6 eV (28%) off, counting three that we couldn't calculate as wholly wrong, and their changes between electrodes 0.47 eV (94%), with 71% of signs right. In GaN the Fermi level always came out too near the valence band, by up to 1.2 eV. In our own tests, HSE06 in the whole stack differed from its edges alone by a mean of 0.15 eV, and by up to 0.7 (25%). An electrode twice as thick moved two stacks' barriers by up to 0.07 eV (3%), and Quantum ESPRESSO matched VASP's PBEsol barriers to a mean of 0.01 eV (under 1%). The barriers' changes on switching also miss our mark. Eight are a mean of 0.7 eV (130%) from measured ones, which is worse than guessing no change. SrRuO₃'s screening length on BaTiO₃ is 2.1 and 3.4 times two measured ones. An electrode twice as thick moved two stacks' changes by 0.05 eV (14 and 10%). Faces of nearly the same energy can have very different barriers, and the search can miss a lower one. Between HfO₂, Hf₀.₅Zr₀.₅O₂ and ZrO₂ on one electrode, beyond the usual shift between those films, 30% of the barriers differed by over 0.25 eV (14% of their mean), and the worst by 2.5 eV, which can reverse the change on switching. So such a difference may come from the face that was found, and not from the film or electrode.", "numerical_checks": "The relaxation took 9 DFT points, and left a largest force of 0.026 eV/Å. A single point with spin ended with moments of up to 0.34 µB, on W, and an energy 0.033 eV a cell lower. A finer k-mesh moves PBEsol's barriers by up to 0.001 eV (0.0% of its gap), and the voltage across the film from 0.705 to 0.705 V (by 0%). Spin moves r²SCAN+rVV10's barriers by up to 0.009 eV (0.2% of its gap), and the voltage across the film from 0.756 to 0.753 V (by 0%).", "the_film's_bulk": {"lattice": "stress-free", "atoms_in_its_cell": 28, "that_cell's_r²SCAN+rVV10_edges_A": [8.374, 8.395, 4.972], "angles_deg": [90.0, 90.0, 120.0], "gaps_eV": {"r²SCAN+rVV10": 3.91, "PBEsol": 3.4, "LDA": 3.35, "RPBE": 3.53, "TASK": 4.55, "HSE06": 4.85}, "the_polar_phase's_r²SCAN+rVV10_polarisation_across_the_film_uC_per_cm2": 123.4, "its_PBEsol_optical_permittivity": 5.12}, "the_electrodes": {"crystal": "NiAs-type WN", "face": "W-ended WN(0001)", "r²SCAN+rVV10_bulk_a_b_c_A": [2.826, 2.826, 5.783], "principal_strains_to_fit_the_film_percent": [-1.0, -1.3], "atomic_planes": 9, "atoms_in_its_first_plane": {"W": 9}}, "on_switching": {"about": "The downward state is the upward one inverted. Each polarity has its own lowest interfaces, so these include any change in their bonding or registry, which a real electrode may not follow. The effective screening length is ε₀ times the barrier's change over the displacement field's, and is negative where that bonding outweighs the imperfect screening.", "either_electrode": {"electron_barrier_with_the_polarisation_pointing_away_less_towards_it_eV": {"r²SCAN+rVV10": -0.76, "PBEsol": -0.7, "LDA": -0.69, "RPBE": -0.73, "TASK": -0.81, "the_methods_agree_in_sign": "yes", "PBEsol_on_a_finer_k-mesh": -0.7, "r²SCAN+rVV10_with_spin": -0.75}, "r²SCAN+rVV10_effective_screening_length_A": -0.026}}, "polarised_upwards": {"outcome": "It stays polar, with 102% of the bulk's polarisation across its middle.", "between_the_outermost_cation_planes_A": 17.48, "barriers_at_the_bottom_and_top_eV": {"HSE06's edges on r²SCAN+rVV10's line-up": {"for_electrons": [1.69, 2.44], "for_holes": [3.18, 2.42]}, "r²SCAN+rVV10": {"for_electrons": [1.36, 2.12], "for_holes": [2.57, 1.81]}, "PBEsol": {"for_electrons": [1.1, 1.81], "for_holes": [2.31, 1.61]}, "LDA": {"for_electrons": [1.06, 1.75], "for_holes": [2.31, 1.61]}, "RPBE": {"for_electrons": [1.18, 1.92], "for_holes": [2.37, 1.63]}, "TASK": {"for_electrons": [1.7, 2.5], "for_holes": [2.88, 2.07]}, "PBEsol_on_a_finer_k-mesh": {"for_electrons": [1.1, 1.81], "for_holes": [2.31, 1.61]}, "r²SCAN+rVV10_with_spin": {"for_electrons": [1.36, 2.11], "for_holes": [2.57, 1.82]}}, "upward_field_in_the_film_MV_per_cm": {"r²SCAN+rVV10": 4.3, "PBEsol": 4.0, "LDA": 4.0, "RPBE": 4.2, "TASK": 4.6}, "r²SCAN+rVV10_in_the_middle": {"upward_polarisation_of_its_structure_at_no_field_uC_per_cm2": 125.8, "upward_displacement_field_uC_per_cm2": 127.8, "strain_across_the_film_percent": 0.2}, "r²SCAN+rVV10_cation_planes_from_the_bottom": {"height_A": [0.0, 2.48, 4.97, 7.46, 9.95, 12.45, 14.94, 17.48], "cations'_offset_above_their_layer's_anions_A": [0.57, 0.56, 0.57, 0.57, 0.57, 0.57, 0.58, 0.62], "that_offset_in_the_bulk_A": [0.56, 0.56, 0.56, 0.56, 0.56, 0.56, 0.56, 0.56], "states_at_the_Fermi_level_per_eV_and_cation": [0.016, 0.0013, 0.00014, 2.6e-05, 0.00014, 0.00077, 0.0089, 0.036], "cations'_mean_Bader_charge_e": [2.3, 2.32, 2.32, 2.32, 2.32, 2.32, 2.32, 2.17]}, "r²SCAN+rVV10_interfaces": {"bottom": {"outermost_cations_to_the_electrode's_first_plane_A": 2.58, "that_plane's_buckling_A": 0.18, "outermost_non-metals'_heights_beyond_those_cations_A": {"N": [0.2, 0.42, 0.42, 0.63, 0.64, 0.82, 0.86]}, "contacts_from_the_film_to_the_electrode": [{"pair": "N–W", "per_nm2": 21.4, "shortest_and_mean_A": [2.12, 2.34]}, {"pair": "Al–W", "per_nm2": 24.6, "shortest_and_mean_A": [2.69, 3.04]}, {"pair": "Sc–W", "per_nm2": 6.6, "shortest_and_mean_A": [2.9, 3.16]}], "Bader_charge_of_the_electrode's_nearer_half_e_per_nm2": 3.62, "outermost_non-metals'_mean_Bader_charges_e": {"N": -2.08}, "search": "PET-MAD relaxed 192 structures, and DFT tried 3. In J/m² over the chosen one they had 0.00, 0.12, 0.23 in r²SCAN+rVV10, roughly, and 0.00, 0.11, 0.32 on PET-MAD."}, "top": {"outermost_cations_to_the_electrode's_first_plane_A": 2.61, "that_plane's_buckling_A": 0.29, "outermost_non-metals'_heights_beyond_those_cations_A": {"N": [-0.67, -0.66, -0.66, -0.65, -0.64, -0.59, -0.45]}, "contacts_from_the_film_to_the_electrode": [{"pair": "Sc–W", "per_nm2": 11.5, "shortest_and_mean_A": [2.76, 3.64]}, {"pair": "Al–W", "per_nm2": 24.6, "shortest_and_mean_A": [2.82, 3.04]}], "Bader_charge_of_the_electrode's_nearer_half_e_per_nm2": -4.54, "outermost_non-metals'_mean_Bader_charges_e": {"N": -2.31}, "search": "PET-MAD relaxed 192 structures, and DFT tried 4. In J/m² over the chosen one they had 0.00, 0.33, 0.07, 0.37 in r²SCAN+rVV10, roughly, and 0.00, 0.04, 0.07, 0.08 on PET-MAD."}}, "r²SCAN+rVV10_structure": {"formula": "N92Sc8Al48W45", "cell_A": [[8.374, 0.0, 0.0], [-4.201, 7.268, 0.0], [-2.043, 0.112, 34.316]], "only_these_atoms_are_printed": "those from 0.7 Å inside the outermost cations' planes to 3.7 Å outside", "atoms_x_y_z_A": "W 6.83 0.34 -2.70; W 4.05 0.11 -2.65; W 2.62 2.73 -2.58; W 1.09 5.07 -2.58; W 5.27 2.59 -2.58; W -0.13 2.56 -2.57; W -1.70 4.92 -2.54; W 1.38 0.22 -2.51; W 3.87 5.23 -2.51; N 6.92 1.66 -0.86; N 1.15 3.46 -0.82; N 4.14 2.45 -0.64; N 0.63 6.57 -0.63; N -1.77 4.62 -0.42; N 3.57 5.30 -0.42; N 1.79 0.37 -0.20; Sc 8.19 0.01 -0.08; Al 5.29 1.07 -0.06; Al -0.67 3.21 -0.01; Al 2.39 2.10 0.02; Al 1.80 5.15 0.03; Al -1.17 6.27 0.04; Al 4.86 4.12 0.05; N -0.59 3.10 16.81; N 5.32 1.04 16.82; N 4.81 4.21 16.82; N 2.47 2.25 16.84; N -1.11 6.09 16.85; N 1.80 5.18 16.90; N 8.18 0.03 17.03; Al 0.61 6.55 17.46; Al 4.26 2.49 17.46; Al -1.79 4.43 17.47; Al 1.19 3.47 17.47; Al 7.05 1.48 17.50; Al 3.57 5.52 17.51; Sc 1.84 0.37 17.52; W 1.93 5.18 20.00; W 7.57 0.32 20.04; W 6.12 2.74 20.05; W 4.72 0.33 20.08; W -0.86 5.21 20.10; W 4.73 5.18 20.10; W 3.31 2.73 20.11; W 0.57 2.75 20.12; W 1.96 0.34 20.29"}}, "run_times": ["r²SCAN+rVV10 relaxation of the film's bulk crystal in VASP (28 atoms): 7,406 s on 32 vCPUs (AMD EPYC).", "r²SCAN+rVV10, PBEsol, LDA, RPBE, TASK band edges of the film's bulk crystal in VASP (28 atoms): 233 s on 32 vCPUs (AMD EPYC).", "HSE06 band edges of the film's bulk crystal in VASP (28 atoms): 884 s on 32 vCPUs (AMD EPYC).", "r²SCAN+rVV10 Berry phases and PBEsol optical permittivity of the film's bulk crystal in VASP (28 atoms): 1,209 s on 32 vCPUs (AMD EPYC).", "r²SCAN+rVV10 relaxation of an electrode's bulk crystal in VASP (4 atoms): 289 s on 16 vCPUs (Intel Xeon).", "search for an interface's structure with the learned potential PET-MAD, 2 runs (137 atoms): 601 to 709 s each on 32 vCPUs (AMD EPYC).", "first relaxation of a capacitor with the learned potential PET-MAD, 7 runs (165 to 193 atoms): 13 to 15 s each on 8 vCPUs (AMD EPYC, Intel Xeon).", "r²SCAN+rVV10 relaxation of a capacitor in VASP, with steps from PET-MAD, 8 runs (165 to 193 atoms): 2,395 to 12,269 s each on 32 vCPUs (AMD EPYC, Intel Xeon).", "r²SCAN+rVV10 single point of a capacitor in VASP, with Bader charges by critic2 (193 atoms): 2,132 s on 32 vCPUs (AMD EPYC).", "PBEsol, LDA, RPBE single points of a capacitor in VASP (193 atoms): 1,763 s on 32 vCPUs (AMD EPYC).", "PBEsol single point of a capacitor in VASP (193 atoms): 1,414 s on 32 vCPUs (Intel Xeon).", "r²SCAN+rVV10 single point of a capacitor with spin in VASP (193 atoms): 4,242 s on 32 vCPUs (AMD EPYC).", "TASK single point of a capacitor in VASP (193 atoms): 2,189 s on 32 vCPUs (Intel Xeon).", "r²SCAN+rVV10 band edges and Berry phase of a crystal that repeats the film's middle in VASP (28 atoms): 220 s on 32 vCPUs (AMD EPYC)."]}